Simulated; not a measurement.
{"formula": "Ba3YbRuIrO9", "space_group": "P6_3mc", "property": "orbital make-up of the electronic states", "method": {"name": "r²SCAN, with Löwdin's projections of the states", "program": "our DFT code", "known_error": "In our tests on 61 crystals, our DFT code and VASP agreed within 0.05 eV on a centre and 1 point on a share nine times in ten, but another choice of orbitals often changes a share by 10 to 60% of itself, and typically moves a centre by 0.1 eV, or by 0.3 for an early metal's d and 0.7 for a metal's p."}, "notes": ["Our DFT code projects the states on free atoms' orbitals, made orthogonal by Löwdin's method, and our own script averages over energy, so counts and shares are approximate.", "A shell's centre is the mean energy of the middle 80% of its filled states, over all its element's atoms, and its marks are the means around their 10% and 90% points. Its count includes its share of the bonds, so a formally empty shell has one too.", "What a shell has below the lowest energy that is counted, as in the 2s bands of N, O and F, is left out, so its count can be short.", "Energies are from the valence-band top, and states are counted down to −12 eV, or −17 for Ba 5p. A shell may have gaps between its marks, so its centre is a mean and needn't be a level. Weight in a distant band can pull a mark far out, and the centre too.", "The shares of the highest filled and the lowest empty state are means over any states that are degenerate with them. Those within 0.3 eV can differ, since a flatter band nearby can outweigh that state.", "The rest of the states lies in shells that aren't named, such as most elements' outer s, or in no orbital, as between the atoms. Most metals' empty p shells aren't projected on, so their neighbours' counts and shares take in part of that weight.", "The empty d shell of Ba is projected on for the shares, and not for the counts.", "The d shells of Ba and Yb are wide enough to take in part of the neighbours' states, so their weight in the filled states can be too high.", "The remaining notes are on the crystal's structure and ground state.", "r²SCAN binds trivalent Yb too weakly, by about 0.6 eV for each Yb atom beyond its usual error, and divalent YbCl₂ by 0.4, in our tests against measurement. It also puts Yb's filled 4f levels too high, which narrows the gap of a compound of divalent Yb or closes it.", "Beside the open 4f shell of trivalent Ce, Eu or Yb, the gap in r²SCAN usually opens at the 4f levels, and was 4 to 8 times too narrow in our tests on five oxides.", "The magnetic orders were compared without spin–orbit coupling, which is strong on Ru, and can change which is lowest.", "r²SCAN can choose the wrong magnetic order, or give one to a crystal that really has none."], "caution": "The crystal's structure or ground state is in some doubt; see the notes after the results.", "values": {"filled_shells": {"Ba 5p": {"electrons_per_atom": 5.9, "centre_eV": -12.18, "lower_mark_eV": -12.4, "upper_mark_eV": -11.3}, "Yb 5d": {"electrons_per_atom": 1.3, "centre_eV": -3.75, "lower_mark_eV": -6.2, "upper_mark_eV": -1.4}, "Yb 4f": {"electrons_per_atom": 13.1, "centre_eV": -1.83, "lower_mark_eV": -3.0, "upper_mark_eV": -0.9}, "Ru 4d": {"electrons_per_atom": 5.6, "centre_eV": -4.9, "lower_mark_eV": -6.9, "upper_mark_eV": -1.1}, "Ir 5d": {"electrons_per_atom": 6.6, "centre_eV": -3.97, "lower_mark_eV": -6.7, "upper_mark_eV": -0.2}, "O 2p": {"electrons_per_atom": 5.0, "centre_eV": -3.64, "lower_mark_eV": -6.2, "upper_mark_eV": -1.6}}, "shares_within_0.3_eV_of_the_valence_band_top_percent": {"Ir 5d": 45, "O 2p": 39, "Yb 4f": 6, "Ru 4d": 5, "Ba 5d": 3, "Yb 5d": 1, "the rest": 2}, "shares_within_0.3_eV_of_the_conduction_band_bottom_percent": {"Yb 4f": 32, "O 2p": 23, "Ru 4d": 22, "Ir 5d": 18, "Ba 5d": 2, "Yb 5d": 1, "the rest": 2}, "shares_of_the_highest_filled_state_percent": {"Ir 5d": 49, "O 2p": 43, "Ba 5d": 3, "Ru 4d": 2, "Yb 4f": 2, "the rest": 1}, "shares_of_the_lowest_empty_state_percent": {"Yb 4f": 87, "O 2p": 7, "Ir 5d": 3, "Ru 4d": 1, "the rest": 1}}, "structure": {"cell": {"a": 5.864, "c": 14.446}, "sites": [["Ba", "2a", 0, 0, 0], ["Ba", "2b", "1/3", "2/3", 0.1549], ["Ba", "2b", "1/3", "2/3", 0.84], ["Yb", "2a", 0, 0, 0.2488], ["Ru", "2b", "1/3", "2/3", 0.4125], ["Ir", "2b", "1/3", "2/3", 0.5862], ["O", "6c", 0.176, 0.824, 0.3384], ["O", "6c", 0.1757, 0.8243, 0.6652], ["O", "6c", 0.4899, 0.5101, 0.4982]], "relaxed_in": "r²SCAN", "starting_structure": "a calculated one from the Alexandria database"}, "ground_state": {"method": "r²SCAN", "program": "our DFT code", "energy_above_hull_meV_per_atom": 0, "magnetic_order": "antiferromagnetic"}, "notes_on_the_results": {"notes": ["The highest energy at which Ba 5p holds most of the states is −11.93 eV, and the next band begins 4.60 eV above that.", "These states are calculated without spin–orbit coupling, which would split Ba 5p, Ir 5d and Yb 4f.", "The remaining notes are on the crystal's structure and ground state.", "In its magnetic order, a distortion shifts atoms by up to 0.02 Å, which is averaged out in the structure that is given.", "The ground state's band edges weren't searched for again with spin–orbit coupling, so its gap with that may be too wide."]}, "run_times": {"this_property": ["Our DFT code, r²SCAN single point with density of states, 2 runs (60 atoms, 45 k-points, 240-point k-mesh for the density of states, spin-polarised): 43 to 50 min each on 16 vCPUs (Intel Xeon).", "Of these, the runs added for the analysis of the shells (methods run: r²SCAN) used 13 vCPU-hours.", "Of these, the runs added for the analysis of the band edges (methods run: r²SCAN) used 11 vCPU-hours.", "A calculation may also rest on runs that weren't added for it."]}}